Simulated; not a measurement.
{"formula": "MnSiO3", "space_group": "P2_1/c", "property": "relaxed structure and ground state", "method": {"name": "r²SCAN", "program": "dft", "in_general": "The crystal is relaxed with density functional theory in a plane-wave PAW code, using r²SCAN, a meta-GGA functional, with spin. DFT starts from a learned potential's guess (PET-MAD or PET-OMat) where that lies near the starting structure, and from the starting structure too where the guess goes far. A few collinear magnetic orders are tried wherever a moment survives, and the relaxation keeps the starting symmetry unless such an order lowers it. All this is at 0 K, for perfectly ordered crystals, without zero-point energy, spin–orbit coupling, a Hubbard U or long-range dispersion forces."}, "structure": {"cell": {"a": 9.537, "b": 9.301, "c": 5.34, "beta": 102.33}, "sites": [["Mn", "4e", 0.2499, 0.0004, 0.4987], ["Mn", "4e", 0.2499, 0.6449, 0.4991], ["Si", "4e", 0.0497, 0.1656, 0.783], ["Si", "4e", 0.4508, 0.1654, 0.2196], ["O", "4e", 0.1032, 0.2271, 0.0761], ["O", "4e", 0.1249, 0.6632, 0.7826], ["O", "4e", 0.1255, 0.0131, 0.7599], ["O", "4e", 0.3747, 0.6633, 0.2152], ["O", "4e", 0.3754, 0.0122, 0.2388], ["O", "4e", 0.3966, 0.2702, 0.429]], "relaxed_in": "r²SCAN", "starting_structure": "a measured one from the Crystallography Open Database", "before_relaxation": {"space_group": "P2_1/c", "cell": {"a": 9.627, "b": 9.179, "c": 5.298, "beta": 103.29}, "sites": [["Mn", "4e", 0.2465, 0.0181, 0.4757], ["Mn", "4e", 0.249, 0.6507, 0.4809], ["Si", "4e", 0.0498, 0.1646, 0.805], ["Si", "4e", 0.4569, 0.1615, 0.2431], ["O", "4e", 0.1017, 0.2106, 0.1166], ["O", "4e", 0.1226, 0.659, 0.768], ["O", "4e", 0.1294, 0.0185, 0.7544], ["O", "4e", 0.3709, 0.6587, 0.1921], ["O", "4e", 0.3794, 0.0058, 0.2156], ["O", "4e", 0.3976, 0.2367, 0.4846]]}}, "values": {"volume_Å3_per_atom": 11.57, "density_g_per_cm3": 3.76, "formation_energy_eV_per_atom": -2.6, "cohesive_energy_eV_per_atom": 5.88, "band_gap_eV": 2.63, "least_direct_gap_eV": 2.63, "magnetic_order": "antiferromagnetic", "net_spin_moment_μB_per_formula_unit": 0.0, "largest_atomic_spin_moment_μB": 4.19}, "measured": ["Measured at an unlisted temperature: a = 9.627 Å, b = 9.179 Å, c = 5.298 Å and β = 103.29° (Tokonami et al., Mineralogical Journal 9, 424, 1979; COD 1544671). That crystal was made under high pressure. The relaxed volume is 1.6% larger. In the measured cell, the relaxed fractional coordinates put the farthest atom 0.42 Å from its measured place."], "notes_on_the_results": {"notes": ["Relaxed MnSiO₃: space group P2_1/c, which is within 0.1 Å of space group C2/c, 40 atoms in the primitive cell, 11.57 Å³ per atom, 3.76 g/cm³", "Neighbours: Mn1 has 4 O (2 at 2.02 and 2 at 2.12 Å) [MnO₄, with angles of 88, 91, 94 and 174°]. Mn2 has 6 O (2 at 2.12, 2 at 2.13 and 2 at 2.31 Å) [MnO₆ octahedron, angles 79 to 99°]. Si1 and Si2 have 4 O at 1.61 to 1.65 Å [SiO₄ tetrahedron, angles 106 to 115°]. O1 and O6 have 2 Si at 1.64 to 1.65 Å (141° apart). O2 and O4 have 1 Si at 1.63 Å and 3 Mn at 2.12 to 2.31 Å. O3 and O5 have 1 Si at 1.61 Å and 2 Mn at 2.02 to 2.13 Å. The shortest Mn–Mn distance is 2.99 Å, Mn–Si 3.08 Å and Si–Si 3.10 Å.", "DFT ends in this structure both from the starting structure and from a learned potential's guess.", "Formation energy: −2.600 eV per atom, from antiferromagnetic δ-Mn (space group Im-3m, lower in r²SCAN than its usual form), Si (space group Fd-3m) and O₂ molecules.", "Magnetism: antiferromagnetic, with no net moment. Spins are opposed in all of the Mn1–Mn2 pairs at 2.99 Å and in all at 3.31 Å. The moments within atomic spheres, whose radii are about 0.4 of each atom's shortest bond and so grow with it, are Mn1 ±4.01, Mn2 ±4.19 μB.", "This is the lowest state found from 64 collinear starts. On one structure close to the final one, rougher runs with fewer k-points give the states these energies in meV per Mn, by the share of pairs that are opposed: this order (all of Mn1–Mn2 at 2.99 Å, all at 3.31 Å, all of Mn1–Mn1 at 4.77 Å and none at 5.36 Å), −37; all of Mn1–Mn2 at 2.99 Å, all at 3.31 Å, half of Mn1–Mn1 at 4.77 Å and none at 5.36 Å, −36; all of Mn1–Mn2 at 2.99 Å, all at 3.31 Å, half of Mn1–Mn1 at 4.77 Å and half at 5.36 Å, −36; parallel, 0. With each relaxed and with the full k-points, this state lies 27 meV per Mn below parallel spins. The list leaves out further states, from −36 up.", "Band gap (r²SCAN): 2.63 eV, direct, at Γ."]}, "run_times": {"this_calculation": ["The learned potential PET-OMat, first guess at the structure, which DFT may not use (40 atoms): 13 s on 4 vCPUs (Intel Xeon).", "r²SCAN single point, 20 runs (spin-polarised): from 29 s (40 atoms, 16 k-points, light settings) to 5.0 min (40 atoms, 84 k-points) on 4 vCPUs, summing to 22 min.", "r²SCAN single point, 48 runs (spin-polarised): from 6 s (40 atoms, 16 k-points, light settings) to 46 s (40 atoms, 54 k-points, light settings) on 16 vCPUs, summing to 12 min.", "r²SCAN single point, 3 runs (spin-polarised, light settings): from 3 s (80 atoms, 8 k-points) to 4 s (40 atoms, 54 k-points) on one H100 GPU, summing to 11 s.", "r²SCAN relaxation, 8 runs (40 atoms, spin-polarised): from 12 s (16 k-points, 5 steps) to 3.2 min (24 k-points, 17 steps) on 16 vCPUs, summing to 9.7 min.", "r²SCAN relaxation (40 atoms, 20 k-points, spin-polarised, 2 steps): 4 s on one H100 GPU.", "r²SCAN relaxation (40 atoms, 20 k-points, spin-polarised, 2 steps): 52 s on 4 vCPUs (Intel Xeon Platinum 8375C).", "r²SCAN single point with band energies, 2 runs (40 atoms, 84 k-points, spin-polarised): 63 s (bands at 5 k-points) and 1.8 min (bands at 66 k-points) on 16 vCPUs (Intel Xeon).", "Together these used 8.1 vCPU-hours and 15 s of an H100."]}}